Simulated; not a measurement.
{"film": "amorphous InGaZnO₄ of low density (5.24 g/cm³)", "defect": "an oxygen vacancy", "method": "Plane-wave PAW DFT in VASP 6.6.1, with the potentials In_d, Ga_d_GW, Zn, O and H, at 450 eV, in a periodic amorphous cell of about 72 metal atoms, made self-consistent at the one k-point (¼, ¼, ¼). Each run begins with a rough one in PBEsol, which in a charged cell gives a BRMIX warning, as it starts from neutral atoms. Every run is a single point at a structure that r²SCAN relaxed in our DFT code, in a cell that a learned potential had quenched. A defect's structure is a minimum from a search about one site. It needn't be the lowest there, nor its charge the stable one. The cell has one defect for about 100 O, and a uniform background cancels any charge. Its O are matched to the perfect film's by the least movement, which also names any vacant site, and a distance from the defect is from the nearest of that site and its H. r²SCAN and LAK are meta-GGAs, and HSE06 is a screened hybrid. A shift is a core electron's binding energy, as XPS sees it, less its element's mean in the perfect cell. An initial-state shift has no hole, and is that of the depth of r²SCAN's 1s level, for the metals too. A shift with the hole comes from the cost in total energy of taking an electron from one atom's O 1s, In 3d, Ga 2p or Zn 2p shell and out of the cell, while the valence electrons relax, without spin, and the atoms and the other core electrons are held. That cost less the 1s level's depth is set against its mean over eight O, or two atoms of that metal, drawn at random from the perfect cell, and the difference is added to the initial-state shift. A defect's cell is aligned with the perfect one on the levels of the half of the atoms that lie furthest from the defect. The atoms described are any hydroxyl's O, the nearest metal to any H on metal and, where electrons are trapped, the nearby metal or pair of metals whose spheres gain most s electrons in r²SCAN. Beside an H, those must also match the metals that hold the electrons in our DFT code. If that leaves no O or no metal, the most changed one is added, which is that within 4 Å whose 1s level the defect moves most, up or down. In, Ga and Zn count as bonded to O within 2.65, 2.35 and 2.5 Å, and to H within 2.45, 2.2 and 2.25, and H to O within 1.3.", "film's_making": "The film is modelled by 8 cubic, periodic and stoichiometric cells of 168 atoms, with no surface and no hydrogen of their own. A learned potential cooled each from a melt, at 10 K/ps from 1,900 to 700 K, in a swollen box that it then released, which left it less dense, with wider voids. r²SCAN relaxed the cells to zero pressure, though a cube keeps a shear stress of about 1 GPa, and aged them: it put a vacancy (neutral, and +2) or a proton at each O, or a hydride beside each metal atom, relaxed, undid that and relaxed again, and kept any form that was over 0.04 eV lower with no O–O or metal–metal bond. A wider search can still find lower ones. A sputtered or ALD film isn't made so, and its structure may differ.", "known_errors": "An initial-state shift can have the wrong sign beside a defect: in our first 450 or so defects, r²SCAN's hole added 0.4 to 1.0 eV at a hydroxyl, and took 0.3 to 1.0 eV from a metal with trapped electrons, 0.2 ± 0.1 from a hydride's metal and 0.1 ± 0.2 from an O beside a vacancy. Beside a charged defect that was alone, with no free carriers, the shifts would be roughly 0.2 eV higher for each positive charge and lower for each negative one, which can be 100% of them, and that isn't added. The few drawn atoms leave the zero of the shifts with a hole unsure by about 0.04 eV, or 8% of a shift of 0.5 eV. In five defects' cells, a cutoff of 600 eV or four k-points moved r²SCAN's shifts by at most 0.01 eV, or 2% of their mean size. Between gases, such shifts were within about 5% of those of PySCF with all electrons, though each metal had only two or three gases. No larger cell was tried, and no second code has repeated a film.", "lab_check": "Against hydroxyls' measured O 1s shifts in eight crystalline hydroxides and oxyhydroxides, r²SCAN's were 14% (0.16 eV) off on average, mostly too small, which passes our bar of 25%. LAK's and HSE06's were 12% off. In amorphous InGaZnO₄, ZnGa₂O₄ and ZnAl₂O₄, seven separations of O 1s from a metal's line, less the same in that metal's own oxide, were 92% (0.23 eV) off in r²SCAN, which misses that bar, though the sources themselves scatter by 0.1 to 0.3 eV. The shifts of metal–metal bonds in GaSe and InSe had the right sign and were 33% too small, but are too few for a test. No shift at a vacancy or a hydride was checked.", "series": "XPS shifts: oxygen vacancies in amorphous InGaZnO₄ of low density (5.24 g/cm³)", "cell": {"name": "cell 1, site 167", "atoms_with_no_defect": "In24 Ga24 Zn24 O96", "side_Å": 13.43, "film's_density_g/cm³": 5.24}, "charge": "+2", "metals_about_the_vacant_site_in_the_perfect_film": "InGaZn", "atoms_within_4_Å_of_the_defect_or_described_below,_by_their_numbers_in_this_cell,_xyz_in_Å": "the vacant site: 0.00 0.00 0.00; O 163: -1.25 1.82 -1.01; In 23: -1.86 -1.08 -1.35; Zn 53: -1.45 -0.58 2.16; O 161: -1.57 1.35 1.91; Ga 38: -1.02 2.57 0.66; O 112: -2.21 -1.74 0.62; Zn 51: 2.07 -1.00 1.85; O 73: -0.98 -0.16 -2.95; In 18: 0.14 1.75 -2.59; O 122: 0.21 -1.25 2.92; O 146: 1.87 0.83 2.47; O 159: 1.18 -2.40 -2.13; O 80: 3.00 -2.07 0.61; O 99: 1.59 0.54 -3.36; O 76: 0.35 3.64 1.08; O 158: -1.48 -3.09 -1.76; Ga 40: 0.82 0.26 3.88", "atoms": [{"line": "O 1s of atom 163", "is": "the most changed O within 4 Å", "neighbours_(and_how_many_O_each_metal_has)": "Ga at 1.84 Å (4 O), Ga at 1.96 Å (5 O), In at 2.11 Å (5 O)", "from_the_defect_Å": 2.43, "in_the_perfect_film": "Ga at 1.86 Å (4 O), Ga at 1.86 Å (4 O), In at 2.11 Å (5 O)", "moved_from_there_Å": 0.36, "initial-state_shift_in_r²SCAN_eV": 0.81, "of_which_the_change_from_the_perfect_film_eV": 0.65, "shift_with_the_hole_eV": {"r²SCAN": 0.84, "LAK": 0.89, "HSE06": 0.89}}, {"line": "Zn 2p of atom 51", "is": "the most changed metal within 4 Å", "neighbours": "O at 1.89, 1.93, 2.16 and 2.24 Å; nearest metal Ga at 2.70 Å", "from_the_defect_Å": 2.95, "in_the_perfect_film": "O at 1.90, 1.95, 2.03 and 2.21 Å; nearest metal Ga at 2.87 Å", "moved_from_there_Å": 1.0, "initial-state_shift_in_r²SCAN_eV": 1.03, "of_which_the_change_from_the_perfect_film_eV": 0.52, "shift_with_the_hole_eV": {"r²SCAN": 1.08, "LAK": 1.13, "HSE06": 1.12}}], "other_atoms_within_4_Å": {"columns": "the atom (and its neighbours), its distance from the defect in Å, its initial-state shift in r²SCAN, and the change in that from the perfect film, in eV", "rows": ["In 23 (4 O, was 5 O) 2.54 0.99 0.41", "Zn 53 (4 O) 2.67 0.32 0.27", "O 161 (InGaZn) 2.82 0.22 0.25", "Ga 38 (4 O) 2.84 0.36 0.14", "O 112 (InGaZn2) 2.88 1.08 0.58", "O 73 (In3Ga) 3.12 0.73 0.38", "In 18 (5 O) 3.12 -0.03 0.16", "O 122 (InGaZn2) 3.19 0.68 0.00", "O 146 (InGaZn) 3.20 0.42 0.12", "O 159 (In3) 3.42 -0.29 -0.10", "O 80 (InGaZn) 3.69 0.34 -0.05", "O 99 (In3) 3.76 -0.65 0.10", "O 76 (Ga2Zn) 3.81 0.44 0.02", "O 158 (In2GaZn) 3.85 0.37 0.04", "Ga 40 (4 O) 3.98 0.17 0.09"]}, "initial-state_shifts_in_r²SCAN_of_the_cell's_95_O": {"mean_change_from_the_perfect_film_of_the_11_within_4_Å_eV": 0.18, "greatest_eV": {"here": 1.08, "at_the_same_sites_in_the_perfect_film": 0.74}, "number_over_+0.8_eV": {"here": 3, "at_the_same_sites_in_the_perfect_film": 0}}, "rough_addition_to_the_shifts_beside_the_defect_if_it_were_alone,_with_no_background_or_free_carriers,_as_a_point_charge_in_the_film's_calculated_static_permittivity_eV": 0.5, "mean_seconds_for_one_hole_on_16_vCPUs,_with_the_last_two_starting_from_r²SCAN's_orbitals": {"the start in PBEsol": 314, "r²SCAN": 549, "LAK": 635, "HSE06": 2992}, "run_times": ["r²SCAN ground state, with core levels and field gradients, in VASP, 2 runs (167 to 168 atoms): 620 to 1,159 s each on 16 vCPUs (AMD EPYC).", "single points with a core hole in r²SCAN, then LAK, then HSE06, in VASP, 2 runs (167 atoms): 3,898 to 5,082 s each on 16 vCPUs (AMD EPYC).", "LAK ground state, with core levels and field gradients, in VASP (167 atoms): 867 s on 16 vCPUs (Intel Xeon).", "HSE06 ground state, with core levels and field gradients, in VASP (167 atoms): 3,257 s on 16 vCPUs (AMD EPYC)."]}